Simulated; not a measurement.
{"formula": "SrMgRhZn", "space_group": "R3m", "property": "orbital make-up of the electronic states", "method": {"name": "r²SCAN, with Löwdin's projections of the states", "program": "our DFT code", "known_error": "In our tests on 61 crystals, our DFT code and VASP agreed within 0.05 eV on a centre and 1 point on a share nine times in ten, but another choice of orbitals often changes a share by 10 to 60% of itself, and typically moves a centre by 0.1 eV, or by 0.3 for an early metal's d and 0.7 for a metal's p."}, "notes": ["Our DFT code projects the states on free atoms' orbitals, made orthogonal by Löwdin's method, and our own script averages over energy, so counts and shares are approximate.", "A shell's centre is the mean energy of the middle 80% of its filled states, over all its element's atoms, and its marks are the means around their 10% and 90% points. Its count includes its share of the bonds, so a formally empty shell has one too.", "In our tests against measurement (in arXiv:1505.05245 and arXiv:2007.11150), r²SCAN put the d states of Zn and Cd 1.6 to 3.2 eV too high.", "Energies are from the Fermi level, and states are counted down to −12 eV, or −17 for Zn 3d. A shell may have gaps between its marks, so its centre is a mean and needn't be a level. Weight in a distant band can pull a mark far out, and the centre too.", "Densities of states are of both spins, and are converged to about 5%, except beside narrow peaks and in dips. Those at the Fermi level are averaged over about 0.1 eV, so beside a steep edge they take in its tail.", "The empty d shell of Sr is projected on for the shares, and not for the counts.", "The d shell of Sr is wide enough to take in part of the neighbours' states, so its weight at the Fermi level can be too high."], "caution": "Some of these results are doubtful; see the notes after them.", "values": {"filled_shells": {"Rh 4d": {"electrons_per_atom": 9.0, "centre_eV": -1.93, "lower_mark_eV": -3.2, "upper_mark_eV": -1.1}, "Zn 3d": {"electrons_per_atom": 10.0, "centre_eV": -7.21, "lower_mark_eV": -7.3, "upper_mark_eV": -7.1}}, "states_at_the_fermi_level_per_eV_per_atom": 0.42, "mean_states_per_eV_per_atom_in_ranges_from_the_fermi_level": {"−1.5 to 0 eV": 0.5, "−0.3 to 0 eV": 0.49, "0 to 0.3 eV": 0.43, "0 to 1.5 eV": 0.61}, "shares_at_the_fermi_level_percent": {"Sr 4d": 28, "Rh 4d": 25, "Zn 3d": 1, "the rest": 46}, "states_at_the_fermi_level_per_eV_per_atom_of_its_element": {"Sr 4d": 0.47, "Rh 4d": 0.41, "Zn 3d": 0.011}}, "structure": {"cell": {"a": 4.403, "c": 17.132}, "sites": [["Sr", "3a", 0, 0, 0], ["Mg", "3a", 0, 0, 0.188], ["Rh", "3a", 0, 0, 0.8021], ["Zn", "3a", 0, 0, 0.4618]], "relaxed_in": "r²SCAN", "starting_structure": "a calculated one from the Alexandria database"}, "ground_state": {"method": "r²SCAN", "program": "our DFT code", "energy_above_hull_meV_per_atom": 83, "magnetic_order": "none"}, "notes_on_the_results": {"notes": ["Within 1.5 eV of the Fermi level the density of states, per eV and atom and averaged over about 0.1 eV, is highest (2.05) at the lower end of that range. Within 1.5 eV of the Fermi level it is lowest (0.37) at −0.65 eV.", "The rest of the states lies in shells that aren't named, such as most elements' outer s, or in no orbital, as between the atoms. At the Fermi level it is so large that the named shells are a poor description. Most metals' empty p shells aren't projected on, so their neighbours' counts and shares take in part of that weight."]}, "run_times": {"this_property": ["Our DFT code, r²SCAN single point with density of states, 2 runs (4 atoms, 10×10×10 k-mesh, 18×18×18 k-mesh for the density of states): 21 to 23 s each on 16 vCPUs (AMD EPYC).", "Of these, the runs added for the analysis of the shells (methods run: r²SCAN) used 6.1 vCPU-minutes.", "Of these, the runs added for the analysis of the Fermi level (methods run: r²SCAN) used 5.6 vCPU-minutes.", "A calculation may also rest on runs that weren't added for it."]}}